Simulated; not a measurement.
{"formula": "Sc4RhAu3", "space_group": "Pmmm", "property": "Bader charges", "method": {"name": "r²SCAN, with Bader's analysis of the density", "program": "our DFT code", "known_error": "In our tests on over 100 crystals, our DFT code's and VASP's mean charges of an element differed by 0.01 e in the median, and by about 0.3 e at most, in perchlorates, where our DFT code's match a calculation with all the electrons."}, "notes": ["Sites are numbered by element in the order of the structure's list, and are given only where an element's atoms differ by 0.05 e or more.", "A Bader charge is not an oxidation state: in a salt it's usually smaller, and in an alloy it also counts how the atoms share the space.", "Our own script averages the atoms' charges, and gives any maximum of the density on a bond between two like atoms of a non-metal or metalloid to those atoms.", "Electrons between the atoms, as in an electride, count as an atom's unless the density has a maximum there.", "The values leave out spin–orbit coupling."], "values": {"mean_charges_e": {"Sc": 1.64, "Rh": -1.67, "Au": -1.63}, "charges_of_unlike_sites_e": {"Au1": -1.56, "Au2": -1.67}, "mean_basin_volumes_Å3": {"Sc": 10.8, "Rh": 25.2, "Au": 27.1}}, "structure": {"cell": {"a": 3.344, "b": 4.744, "c": 9.431}, "sites": [["Sc", "1a", 0, 0, 0], ["Sc", "1c", 0, 0, 0.5], ["Sc", "2r", 0, 0.5, 0.2379], ["Rh", "1f", 0.5, 0.5, 0], ["Au", "1h", 0.5, 0.5, 0.5], ["Au", "2s", 0.5, 0, 0.2466]], "relaxed_in": "r²SCAN", "starting_structure": "a calculated one from the Alexandria database"}, "ground_state": {"method": "r²SCAN", "program": "our DFT code", "energy_above_hull_meV_per_atom": 29, "magnetic_order": "none"}, "run_times": {"this_property": ["Our DFT code, r²SCAN single point with Bader charges (8 atoms, 576 k-points): 32 s on 4 vCPUs (AMD EPYC)."]}}